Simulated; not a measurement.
{"formula": "K2CaHgF6", "space_group": "P2_1/c", "property": "orbital make-up of the electronic states", "method": {"name": "r²SCAN, with Löwdin's projections of the states", "program": "our DFT code", "known_error": "In our tests on 61 crystals, our DFT code and VASP agreed within 0.05 eV on a centre and 1 point on a share nine times in ten, but another choice of orbitals often changes a share by 10 to 60% of itself, and typically moves a centre by 0.1 eV, or by 0.3 for an early metal's d and 0.7 for a metal's p."}, "notes": ["Our DFT code projects the states on free atoms' orbitals, made orthogonal by Löwdin's method, and our own script averages over energy, so counts and shares are approximate.", "A shell's centre is the mean energy of the middle 80% of its filled states, over all its element's atoms, and its marks are the means around their 10% and 90% points. Its count includes its share of the bonds, so a formally empty shell has one too.", "What a shell has below the lowest energy that is counted, as in the 2s bands of N, O and F, is left out, so its count can be short.", "Energies are from the valence-band top, and states are counted down to −12 eV, or −17 for K 3p and Hg 5d. A shell may have gaps between its marks, so its centre is a mean and needn't be a level. Weight in a distant band can pull a mark far out, and the centre too.", "The shares of the highest filled and the lowest empty state are means over any states that are degenerate with them. Those within 0.3 eV can differ, since a flatter band nearby can outweigh that state.", "The empty d shell of Ca is projected on for the shares, and not for the counts.", "The d shell of Ca is wide enough to take in part of the neighbours' states, so its weight in the filled states can be too high.", "These states are calculated without spin–orbit coupling, which would split Hg 5d.", "The remaining notes are on the crystal's structure and ground state.", "The gap of a halide in r²SCAN is typically 25 to 35% too narrow, by our tests.", "With spin–orbit coupling a gap in r²SCAN is usually too narrow, so it needn't be nearer the real one than the gap without."], "caution": "Some of these results are doubtful; see the notes after them.", "values": {"filled_shells": {"K 3p": {"electrons_per_atom": 6.0, "centre_eV": -10.38, "lower_mark_eV": -10.4, "upper_mark_eV": -10.3}, "Hg 5d": {"electrons_per_atom": 9.9, "centre_eV": -3.45, "lower_mark_eV": -4.5, "upper_mark_eV": -0.5}, "F 2p": {"electrons_per_atom": 5.8, "centre_eV": -1.77, "lower_mark_eV": -3.4, "upper_mark_eV": -0.9}}, "shares_within_0.3_eV_of_the_valence_band_top_percent": {"F 2p": 64, "Hg 5d": 33, "Ca 3d": 1, "the rest": 2}, "shares_within_0.3_eV_of_the_conduction_band_bottom_percent": {"F 2p": 17, "the rest": 83}, "shares_of_the_highest_filled_state_percent": {"F 2p": 66, "Hg 5d": 32, "the rest": 2}, "shares_of_the_lowest_empty_state_percent": {"F 2p": 14, "the rest": 86}}, "structure": {"cell": {"a": 6.139, "b": 6.306, "c": 10.649, "beta": 125.02}, "sites": [["K", "4e", 0.2647, 0.0491, 0.7504], ["Ca", "2a", 0, 0, 0], ["Hg", "2d", 0.5, 0, 0.5], ["F", "4e", 0.1533, 0.0354, 0.2466], ["F", "4e", 0.2525, 0.7123, 0.0513], ["F", "4e", 0.3389, 0.2034, 0.048]], "relaxed_in": "r²SCAN", "starting_structure": "a calculated one from the Alexandria database"}, "ground_state": {"method": "r²SCAN", "program": "our DFT code", "energy_above_hull_meV_per_atom": 18, "magnetic_order": "none"}, "notes_on_the_results": {"notes": ["The highest energy at which K 3p holds most of the states is −10.31 eV, and the next band begins 5.70 eV above that.", "The rest of the states lies in shells that aren't named, such as most elements' outer s, or in no orbital, as between the atoms. At the conduction-band bottom it is so large that the named shells are a poor description. Most metals' empty p shells aren't projected on, so their neighbours' counts and shares take in part of that weight."]}, "run_times": {"this_property": ["Our DFT code, r²SCAN single point with density of states, 2 runs (20 atoms, 48 k-points, 567-point k-mesh for the density of states): 40 to 44 s each on 16 vCPUs (Intel Xeon).", "Of these, the runs added for the analysis of the shells (methods run: r²SCAN) used 11 vCPU-minutes.", "Of these, the runs added for the analysis of the band edges (methods run: r²SCAN) used 12 vCPU-minutes.", "A calculation may also rest on runs that weren't added for it."]}}